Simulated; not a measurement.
{"formula": "PtI3", "space_group": "C2/c", "property": "electric field gradients and quadrupole couplings", "method": {"name": "r²SCAN+rVV10", "program": "dft", "known_error": "In our tests on 74 crystals, 83 quadrupole couplings of various elements lay typically 10% from the measured ones, and within 25% four times in five, though small ones can be far off."}, "notes": ["The gradients are for atoms at rest. Vzz is the tensor's principal value of largest size. A coupling is the size of eQVzz/h, for the isotope's tabulated quadrupole moment Q (Stone, IAEA, INDC(NDS)-0833, 2021). A site's number counts its element's sites in the structure's order.", "Spin–orbit coupling is left out, which can move the gradients at and beside Pt and I. In our tests it moved some heavy elements' by next to nothing, and Bi's in Bi₂Se₃ by over half."], "caution": "Some of these results are doubtful; see the notes after them.", "values": {"sites": {"Pt1": {"Vzz_1e21_V_per_m2": null}, "Pt2": {"Vzz_1e21_V_per_m2": null}, "I1": {"Vzz_1e21_V_per_m2": -68.5, "asymmetry": 0.25, "Vzz_axis": "at 90° to its shortest bond (to Pt)", "isotope": "127I", "quadrupole_coupling_size_MHz": 1139, "highest_NQR_line_MHz": 337}, "I2": {"Vzz_1e21_V_per_m2": 107, "asymmetry": 0.09, "Vzz_axis": "towards a neighbouring Pt", "isotope": "127I", "quadrupole_coupling_size_MHz": 1774, "highest_NQR_line_MHz": 531}, "I3": {"Vzz_1e21_V_per_m2": -73.4, "asymmetry": 0.29, "Vzz_axis": "at 90° to its shortest bond (to Pt)", "isotope": "127I", "quadrupole_coupling_size_MHz": 1221, "highest_NQR_line_MHz": 360}}}, "structure": {"cell": {"a": 6.737, "b": 12.034, "c": 13.333, "beta": 100.94}, "sites": [["Pt", "4c", 0.25, 0.25, 0], ["Pt", "4e", 0, 0.595, 0.25], ["I", "8f", 0.1075, 0.246, 0.6208], ["I", "8f", 0.1314, 0.4348, 0.1382], ["I", "8f", 0.1443, 0.0992, 0.1229]], "relaxed_in": "r²SCAN+rVV10", "starting_structure": "a calculated one from the Materials Project"}, "ground_state": {"method": "r²SCAN+rVV10", "program": "dft", "energy_above_hull_meV_per_atom": 0, "magnetic_order": "none"}, "notes_on_the_results": {"notes": ["In 10²¹ V/m², Vzz comes out as −5.61 (asymmetry 0.84) at Pt1 and +5.01 (asymmetry 0.12) at Pt2. That isn't given as a value, since it's what is left of large parts that cancel, on which our codes have disagreed.", "By Löwdin's projections, I1's p orbital along the axis of Vzz holds 1.96 electrons, and the two across it 1.55 each on average; I2's p orbital along the axis of Vzz holds 1.32 electrons, and the two across it 1.95 each on average; I3's p orbital along the axis of Vzz holds 1.96 electrons, and the two across it 1.51 each on average. These counts move charge from anions to cations, so they compare only between sites with like neighbours, and to about 0.03 electron. In our tests such counts followed large changes of a gradient, but not always those of about 10%.", "Where the asymmetry is near 1, Vzz's sign and axis say little.", "The remaining notes are on the crystal's structure and ground state.", "The ground state's band edges weren't searched for again with spin–orbit coupling, so its gap with that may be too wide.", "In r²SCAN+rVV10, a gap as narrow as this crystal's is often half the real one, or less."]}, "run_times": {"this_property": ["r²SCAN+rVV10 single point with electric field gradients (16 atoms, 80 k-points): 19 s on 16 vCPUs (AMD EPYC).", "r²SCAN+rVV10 single point (16 atoms, 80 k-points): 25 s on 16 vCPUs (AMD EPYC).", "Together these used 12 vCPU-minutes."]}}